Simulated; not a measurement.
{"title": "Dissociative adsorption, on bare bixbyite In₂O₃(111): SiMe₃(NMe₂) dissociates at its bond to NMe₂", "sort": "dissociative adsorption", "process": "Steps of this sort occur in an inhibitor's adsorption for area-selective deposition. These molecules and this surface are one of many combinations that were calculated for comparison, and need not be a working process.", "equation": "SiMe₃(NMe₂) → SiMe₃* + NMe₂*", "notation": "A star marks what is bound to the surface. Me is methyl and NMe₂ is dimethylamido.", "surface": "bare bixbyite In₂O₃(111)", "molecules": ["SiMe₃(NMe₂), (dimethylamino)trimethylsilane (DMATMS)"], "series": [{"series": "on several surfaces: SiMe₃(NMe₂) dissociates at its bond to NMe₂", "what_changes": "the surface", "here": "bare bixbyite In₂O₃(111)"}], "method": {"slab": "The slab was cut from the bulk crystal, with 3 trilayers, of which the lowest is held. Its back is bare and relaxed. The cell has r²SCAN+rVV10's own lattice constants. For this record DFT relaxed all but the 40 held atoms of the slab's 120 (In₄₈O₇₂), in a periodic cell of 14.32 by 14.32 Å at 120° (1.78 nm²) that is 25 Å high.", "dft": "Plane-wave PAW DFT in our DFT code, with a cutoff of 540 eV (around which the plane waves fade out), the Γ point alone, Gaussian smearing of 0.01 eV and a dipole correction. Each gas is one molecule in a box, at the same cutoff. Structures were converged on r²SCAN+rVV10's own forces, to 0.03 eV/Å unless a doubt says otherwise, by our optimiser, in which a learned potential only chooses the next point. Each energy is then a single point with a search for lower electronic states, magnetic ones included. The values in HSE06-D3(BJ), rev-vdW-DF2 and RPBE are such single points on r²SCAN+rVV10's structures, and not those methods' own minima or saddles. RPBE has no dispersion term, so can put a state that dispersion binds, as it does a large adsorbed molecule, far too high.", "search": "Paths were searched with the potential PET-MAD (PET-MAD-S 1.6, learned from r²SCAN without spin), with D3(BJ) added. From 8 choices of reacting atoms it relaxed 224 poses with the bonds half made, tried to climb from 34 of them to saddles, and drove the bonds from 20 other starts, and found 9 paths, repeats included. The choices were of these sorts: with the molecule's Si brought to an O atom bonded to three In, and its N to an In atom bonded to five O, across the bond between those; with the molecule's Si brought to an O atom bonded to three In, and its N to an In atom bonded to five O; with the molecule's Si brought to an O atom bonded to four In, and its N to an In atom bonded to five O, across the bond between those. A second learned potential made 171 further searches for saddles and relaxed 200 poses of the adsorbed gas. 4 of the lowest paths were then tried in DFT. The record gives one that runs downhill from the gas if there is one, and otherwise the lowest, preferring those without side reactions. Each saddle has a negative curvature in DFT, and was followed down on both sides. A lower path, or another reaction altogether, may exist. Any barrier between the gas and the path's start wasn't searched for in DFT.", "zero_point_terms": "They are harmonic, from the vibrations of 15 atoms at and around the reacting bonds, with all the others held. Each is for r²SCAN+rVV10's own states, and needn't suit a method whose value is between others. None is given for a value whose free molecule isn't wholly among those atoms.", "warnings": "The optimiser's points go through the program's interface for dynamics, which can warn of a trajectory's energy whenever the search jumps to an unrelated structure. A real change of electronic state at a given structure shows against its single point, and is then listed as a doubt."}, "known_errors": ["This sort of step missed our check against measurements. Against 2 measured activation energies of water's and methanol's sticking on Si(001), with zero-point terms added, r²SCAN+rVV10 was off by 0.45 eV on average (123% of their mean size), and too low in each. On the same structures the error was 0.27 eV (74%) in HSE06-D3(BJ), 0.33 eV (92%) in rev-vdW-DF2, 0.15 eV (40%) in RPBE. An apparent activation energy of sticking is only a rough measure of the saddle's energy from the gas. No precursor was checked.", "In 97 random steps of this kind, searched with one potential, a second search with twice the tries found a path more than 0.1 eV lower, or one with no barrier, in 16, where barriers averaged 0.9 eV. Three slower ones hadn't ended, and neither search can find a mechanism that wasn't among its routes.", "On our structures, mostly of non-metals, VASP's single points repeated 133 of r²SCAN+rVV10's barriers to 0.008 eV on average (1% of their mean size), and 159 reaction energies to 0.012 eV (1%). A finer k-mesh moved such values by under 0.01 eV on average (under 1%), and by 0.17 eV at most.", "Energies are electronic ones, extrapolated to no smearing, with no zero-point, thermal or entropy terms and no spin–orbit coupling. They hold for this slab and coverage, and the slab's size wasn't varied for this case."], "reacting_bonds": {"site_and_mechanism": "with the molecule's Si brought to an O atom bonded to three In, and its N to an In atom bonded to five O, across the bond between those", "bonds_to_form": ["Si121–O119", "N135–In105"], "bonds_to_break": ["Si121–N135"], "bonds_free_to_break_or_stay": ["O119–In105"]}, "outcome": "One saddle was found on the path.", "values": [{"quantity": "barrier", "definition": "The energy of the saddle less that of the adsorbed complex. The path itself starts 0.16 eV above the latter, and no barrier between those two was calculated.", "eV": {"r²SCAN+rVV10": 0.66, "HSE06-D3(BJ)": 0.61, "rev-vdW-DF2": 0.7, "RPBE": 0.92}, "agreement": "The slab's 3 methods with dispersion span 0.09 eV, or 14% of r²SCAN+rVV10's value.", "zero_point_term_to_add_eV": {"r²SCAN+rVV10": -0.03}}, {"quantity": "saddle's energy from the gas", "definition": "The energy of the saddle less that of the reactants apart. It's negative where the saddle lies below the gas's level.", "eV": {"r²SCAN+rVV10": -0.77, "HSE06-D3(BJ)": -0.83, "rev-vdW-DF2": -0.42, "RPBE": 1.27}, "agreement": "The slab's 3 methods with dispersion agree on the sign, and span 0.41 eV, or 53% of r²SCAN+rVV10's value. RPBE, without dispersion, has the opposite sign to r²SCAN+rVV10."}, {"quantity": "reverse barrier", "definition": "The energy of the saddle less that of the path's end.", "eV": {"r²SCAN+rVV10": 1.37, "HSE06-D3(BJ)": 1.33, "rev-vdW-DF2": 1.35, "RPBE": 1.47}, "agreement": "The slab's 3 methods with dispersion span 0.04 eV, or 3% of r²SCAN+rVV10's value.", "zero_point_term_to_add_eV": {"r²SCAN+rVV10": -0.02}}, {"quantity": "largest rise", "definition": "Each method's own largest rise from one state to a later one, between the reactants and the products, among the states that it calculated. In r²SCAN+rVV10 it's from the adsorbed complex to the saddle.", "eV": {"r²SCAN+rVV10": 0.66, "HSE06-D3(BJ)": 0.61, "rev-vdW-DF2": 0.7, "RPBE": 1.27}, "agreement": "The slab's 3 methods with dispersion span 0.09 eV, or 14% of r²SCAN+rVV10's value.", "zero_point_term_to_add_eV": {"r²SCAN+rVV10": -0.03}}, {"quantity": "adsorption energy", "definition": "The energy of the adsorbed complex less that of the reactants apart. It's negative where the gas binds, before it reacts. Only places near the reacting sites were searched.", "eV": {"r²SCAN+rVV10": -1.43, "HSE06-D3(BJ)": -1.44, "rev-vdW-DF2": -1.12, "RPBE": 0.34}, "agreement": "The slab's 3 methods with dispersion agree on the sign, and span 0.32 eV, or 22% of r²SCAN+rVV10's value. RPBE, without dispersion, has the opposite sign to r²SCAN+rVV10."}, {"quantity": "reaction energy", "definition": "The energy of the path's end less that of the reactants apart. It's negative where the step releases energy. The product is the minimum in which this path ends, and may not be the lowest.", "eV": {"r²SCAN+rVV10": -2.15, "HSE06-D3(BJ)": -2.16, "rev-vdW-DF2": -1.77, "RPBE": -0.21}, "agreement": "The slab's 3 methods with dispersion agree on the sign, and span 0.39 eV, or 18% of r²SCAN+rVV10's value. RPBE, without dispersion, has the same sign as r²SCAN+rVV10."}, {"quantity": "reaction energy to the lowest product found", "definition": "The same equation's energy, to the lowest product of a separate search over sites and conformers, which a learned potential proposed and DFT relaxed. No path to that product was calculated. This case's series take this value. Its route or site, before it relaxed: with the molecule's Si brought to an O atom bonded to three In, and its N to an In atom bonded to five O. In it In103 is bonded to O118, O88, O85, O115, N135 and O83; O119 is bonded to Si121, In105, In100 and In98; Si121 is bonded to O119, C122, C130 and C126; N135 is bonded to C134, C136, In99 and In103.", "eV": {"r²SCAN+rVV10": -2.34, "HSE06-D3(BJ)": -2.39, "rev-vdW-DF2": -1.99, "RPBE": -0.54}, "agreement": "The slab's 3 methods with dispersion agree on the sign, and span 0.40 eV, or 17% of r²SCAN+rVV10's value. RPBE, without dispersion, has the same sign as r²SCAN+rVV10."}], "notes": ["No rate is given, since the barrier or the vibrations that were calculated don't support one."], "states": {"about": "All of these are r²SCAN+rVV10's, unless a key names another method. An atom's number is its place in the cell, and a bonded neighbour is any atom within about 1.3 times the sum of the covalent radii, which at a saddle can be a mere contact. Energies count from the surface before the step, with any arriving gas far away. An imaginary wavenumber is from DFT's curvature along a direction that the optimiser's model gave, so its size is a lower limit. A slab's gap and edges are those of the whole thin slab at its k-points, surface states and underside included, so they aren't the material's own. Where a molecule has no bound empty level, its LUMO is a state of its box. The dipole is the whole cell's, and is positive where its positive end is on top.", "in_order": [{"state": "the surface before the step", "is": "a minimum", "lengths_Å": {"O119–In105": 2.11}, "bonded_neighbours_Å": {"In105": "O119 2.11, O81 2.14, O116 2.15, O86 2.15, O89 2.17", "O119": "In105 2.11, In98 2.15, In100 2.15"}, "bader_charges_e": {"In105": 1.89, "O119": -1.24}, "gap_eV": {"r²SCAN+rVV10": 1.42, "HSE06-D3(BJ)": 2.39}, "band_edges_from_the_vacuum_eV": {"r²SCAN+rVV10": {"highest_filled": -6.51, "lowest_empty": -5.09}, "HSE06-D3(BJ)": {"highest_filled": -7.19, "lowest_empty": -4.8}}, "dipole_e_Å": 0.0}, {"state": "the arriving gas", "is": "a molecule of SiC₅H₁₅N", "lengths_Å": {"Si121–N135": 1.73}, "bonded_neighbours_Å": {"Si121": "N135 1.73, C126 1.87, C122 1.87, C130 1.88", "N135": "C136 1.45, C134 1.45, Si121 1.73"}, "bader_charges_e": {"Si121": 3.02, "N135": -1.51}, "homo_lumo_gap_eV": {"r²SCAN+rVV10": 4.76, "HSE06-D3(BJ)": 5.13}}, {"state": "the adsorbed complex", "is": "a minimum off the path, the lowest that was found with the gas whole, which may lie at another site", "energy_eV": -1.43, "lengths_Å": {"Si121–N135": 1.82, "N135–In102": 2.46, "H140–In105": 2.69}, "bonded_neighbours_Å": {"In102": "O114 2.10, O89 2.15, O110 2.20, O75 2.24, O91 2.30, N135 2.46", "In105": "O119 2.11, O81 2.12, O89 2.15, O86 2.16, O116 2.17", "Si121": "N135 1.82, C126 1.85, C122 1.87, C130 1.88", "N135": "C136 1.47, C134 1.48, Si121 1.82, In102 2.46", "H140": "C136 1.10"}, "bader_charges_e": {"In102": 1.93, "In105": 1.88, "Si121": 2.98, "N135": -1.43, "H140": -0.02, "sum over the atoms from the gas": 0.1}, "gap_eV": {"r²SCAN+rVV10": 1.45, "HSE06-D3(BJ)": 2.43}, "dipole_e_Å": 0.66, "other_bonds_since_the_reactants": "In102–N135 formed"}, {"state": "the path's start", "is": "a minimum", "energy_eV": -1.28, "lengths_Å": {"Si121–O119": 2.93, "N135–In105": 2.45, "Si121–N135": 1.84, "O119–In105": 2.14}}, {"state": "the saddle", "is": "a saddle", "energy_eV": -0.77, "lengths_Å": {"Si121–O119": 1.83, "N135–In105": 2.18, "Si121–N135": 2.34, "O119–In105": 2.32}, "angles_deg": {"N135–Si121–O119": 77, "In105–O119–Si121": 110, "Si121–N135–In105": 98, "O119–In105–N135": 71}, "imaginary_wavenumber_per_cm": 134, "bonded_neighbours_Å": {"In105": "N135 2.18, O86 2.18, O89 2.18, O81 2.19, O116 2.19, O119 2.32", "O119": "Si121 1.83, In100 2.22, In98 2.27, In105 2.32", "Si121": "O119 1.83, C122 1.88, C126 1.89, C130 1.92, N135 2.34", "N135": "C134 1.45, C136 1.46, In105 2.18, Si121 2.34"}, "bader_charges_e": {"In105": 1.91, "O119": -1.45, "Si121": 2.95, "N135": -1.2, "sum over the atoms from the gas": 0.18}, "gap_eV": {"r²SCAN+rVV10": 0.28, "HSE06-D3(BJ)": 1.06}, "dipole_e_Å": -0.02}, {"state": "the path's end", "is": "a minimum", "energy_eV": -2.15, "lengths_Å": {"Si121–O119": 1.69, "N135–In105": 2.4, "Si121–N135": 4.21, "O119–In105": 2.45}, "bonded_neighbours_Å": {"In105": "O89 2.12, O116 2.17, O86 2.17, O81 2.26, O119 2.45, N135 2.40", "O119": "Si121 1.69, In98 2.30, In100 2.31, In105 2.45", "Si121": "O119 1.69, C126 1.86, C130 1.86, C122 1.87", "N135": "C134 1.46, C136 1.48, In102 2.34, In105 2.40"}, "bader_charges_e": {"In105": 1.9, "O119": -1.51, "Si121": 3.03, "N135": -1.15, "sum over the atoms from the gas": 0.3}, "gap_eV": {"r²SCAN+rVV10": 1.18, "HSE06-D3(BJ)": 2.01}, "dipole_e_Å": 0.45, "other_bonds_since_the_reactants": "In102–N135 formed"}]}, "structures": {"about": "Positions in Å of the reacting groups and the atoms that hold them, with the vacuum along +z. The slab is periodic in its plane, so two bonded atoms may be printed a cell apart. The minima and saddles are r²SCAN+rVV10's.", "the path's start": "O81 1.65 0.98 11.94; O86 0.34 4.03 12.13; O89 3.25 4.23 12.36; In98 -1.54 2.95 12.83; In100 0.00 0.00 13.11; In102 3.73 6.25 12.82; In105 1.79 2.80 13.20; O116 3.70 1.82 13.64; O119 -0.02 1.95 13.96; Si121 0.92 2.69 16.63; C122 -0.94 2.81 16.56; H123 -1.35 1.84 16.29; H124 -1.34 3.11 17.53; H125 -1.32 3.52 15.82; C126 1.66 1.00 16.45; H127 1.93 0.60 17.43; H128 2.58 1.02 15.84; H129 0.99 0.29 15.97; C130 1.42 3.35 18.32; H131 2.48 3.21 18.55; H132 0.86 2.78 19.07; H133 1.18 4.40 18.48; C134 1.07 5.11 15.38; N135 1.76 3.81 15.43; C136 3.15 4.04 15.84; H137 0.03 4.98 15.06; H138 1.58 5.78 14.68; H139 1.06 5.61 16.35; H140 3.67 3.09 15.94; H141 3.21 4.59 16.79; H142 3.68 4.64 15.09", "the saddle": "O81 1.59 1.01 11.98; O86 0.31 3.96 12.13; O89 3.28 4.24 12.31; In98 -1.56 2.97 12.83; In100 0.00 -0.03 13.15; In102 3.72 6.24 12.83; In105 1.85 2.83 13.16; O116 3.75 1.80 13.53; O119 -0.05 1.94 14.17; Si121 0.06 2.15 15.98; C122 -1.58 3.04 16.24; H123 -2.39 2.59 15.66; H124 -1.84 2.99 17.30; H125 -1.56 4.10 15.98; C126 -0.07 0.30 16.33; H127 -0.21 0.14 17.40; H128 0.86 -0.22 16.05; H129 -0.88 -0.20 15.80; C130 0.94 2.56 17.64; H131 1.91 2.09 17.75; H132 0.29 2.15 18.42; H133 1.05 3.63 17.85; C134 1.05 4.96 15.27; N135 1.66 3.65 15.17; C136 2.97 3.72 15.82; H137 0.05 4.96 14.83; H138 1.67 5.76 14.81; H139 0.91 5.26 16.32; H140 3.44 2.74 15.84; H141 2.90 4.10 16.85; H142 3.65 4.42 15.29", "the path's end": "O81 1.60 1.08 12.03; O86 0.30 3.97 12.20; O89 3.33 4.08 12.12; In98 -1.60 3.00 12.78; In100 0.01 -0.05 13.04; In102 3.54 6.07 12.98; In105 1.92 2.96 13.23; O116 3.72 1.85 13.69; O119 -0.10 1.95 14.19; Si121 -0.31 1.91 15.86; C122 -1.28 3.42 16.38; H123 -2.32 3.28 16.05; H124 -1.28 3.51 17.47; H125 -0.94 4.36 15.95; C126 -1.27 0.44 16.47; H127 -1.30 0.51 17.56; H128 -0.83 -0.52 16.20; H129 -2.31 0.44 16.11; C130 1.41 1.76 16.57; H131 2.13 2.46 16.15; H132 1.78 0.75 16.35; H133 1.42 1.88 17.66; C134 1.41 5.55 15.32; N135 2.48 4.82 14.65; C136 3.50 4.55 15.68; H137 0.49 5.55 14.73; H138 1.68 6.60 15.52; H139 1.14 5.09 16.28; H140 4.23 3.81 15.34; H141 3.05 4.16 16.60; H142 4.05 5.46 15.94"}, "run_times": ["search for the step's paths with the learned potential PET-MAD and D3(BJ) (142 atoms): 8,861 s on 16 vCPUs (AMD EPYC).", "first guesses at the step's saddles with the learned potential PET-MAD and D3(BJ) (142 atoms): 1,000 s on 16 vCPUs (AMD EPYC).", "searches for saddles and their ends with a learned potential, and not DFT, 3 runs (142 atoms): 34 to 566 s each on one shared H100.", "turning groups about their bonds, with no energies: 3 s on 4 vCPUs (AMD EPYC).", "relaxations with a learned potential, and not DFT, 2 runs (142 atoms): 38 to 48 s each on one shared H100.", "checks of the proposed structures with the learned potential PET-MAD and D3(BJ), 2 runs (142 atoms): 16 to 437 s each on 8 vCPUs (AMD EPYC).", "r²SCAN+rVV10 relaxation in our DFT code, with the learned potential PET-MAD choosing the steps, 9 runs (120 to 142 atoms): 56 to 151 s each on 16 vCPUs (AMD EPYC, Intel Xeon).", "r²SCAN+rVV10 single point in our DFT code, with a search for lower electronic states, 12 runs (120 to 142 atoms): 74 to 149 s each on 16 vCPUs (AMD EPYC, Intel Xeon).", "r²SCAN+rVV10 relaxation of a molecule in our DFT code, with the learned potential PET-MAD choosing the steps (22 atoms): 37 s on 8 vCPUs (AMD EPYC).", "r²SCAN+rVV10 single point of a molecule in our DFT code, with a search for lower electronic states (22 atoms): 52 s on 8 vCPUs (AMD EPYC).", "r²SCAN+rVV10 search for saddles and their ends in our DFT code, with the learned potential PET-MAD choosing the steps (142 atoms): 1,479 s on 16 vCPUs (AMD EPYC).", "search for the lowest product with the learned potential PET-MAD and D3(BJ) (142 atoms): 417 s on 16 vCPUs (Intel Xeon).", "rev-vdW-DF2 single point in our DFT code, with a search for lower electronic states, 2 runs (120 to 142 atoms): 58 to 114 s each on 16 vCPUs (AMD EPYC, Intel Xeon).", "RPBE single point in our DFT code, with a search for lower electronic states, 2 runs (120 to 142 atoms): 62 to 63 s each on 16 vCPUs (AMD EPYC).", "HSE06-D3(BJ) single point in our DFT code, with a search for lower electronic states, 2 runs (120 to 142 atoms): 13 to 17 s each on one H200.", "rev-vdW-DF2 single point of a molecule in our DFT code, with a search for lower electronic states (22 atoms): 30 s on 8 vCPUs (AMD EPYC).", "RPBE single point of a molecule in our DFT code, with a search for lower electronic states (22 atoms): 18 s on 8 vCPUs (AMD EPYC).", "HSE06-D3(BJ) single point of a molecule in our DFT code, with a search for lower electronic states (22 atoms): 15 s on one H200.", "rev-vdW-DF2 single points on 3 structures in our DFT code, with a search for lower electronic states (142 atoms): 286 s on 16 vCPUs (AMD EPYC).", "RPBE single points on 3 structures in our DFT code, with a search for lower electronic states (142 atoms): 199 s on 16 vCPUs (AMD EPYC).", "HSE06-D3(BJ) single points on 3 structures in our DFT code, with a search for lower electronic states (142 atoms): 57 s on one H200.", "r²SCAN+rVV10 force constants by finite differences in our DFT code, 4 runs (120 to 142 atoms): 600 to 1,425 s each on 16 vCPUs (AMD EPYC).", "r²SCAN+rVV10 force constants by finite differences in our DFT code (22 atoms): 278 s on 8 vCPUs (AMD EPYC)."]}